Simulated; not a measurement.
{"formula": "Nb14MoIn", "space_group": "P4/mmm", "property": "electric field gradients and quadrupole couplings", "method": {"name": "r²SCAN", "program": "dft", "known_error": "In our tests on 74 crystals, 83 quadrupole couplings of various elements lay typically 10% from the measured ones, and within 25% four times in five, though small ones can be far off."}, "notes": ["The gradients are for atoms at rest. Vzz is the tensor's principal value of largest size. A coupling is the size of eQVzz/h, for the isotope's tabulated quadrupole moment Q (Stone, IAEA, INDC(NDS)-0833, 2021). A site's number counts its element's sites in the structure's order.", "Spin–orbit coupling is left out, which can move the gradients at and beside In. In our tests it moved some heavy elements' by next to nothing, and Bi's in Bi₂Se₃ by over half."], "caution": "Some of these results are doubtful; see the notes after them.", "structure": {"cell": {"a": 6.614, "c": 6.607}, "sites": [["Nb", "1a", 0, 0, 0], ["Nb", "1c", 0.5, 0.5, 0], ["Nb", "2e", 0, 0.5, 0.5], ["Nb", "2f", 0, 0.5, 0], ["Nb", "8r", 0.2415, 0.2415, 0.2479], ["Mo", "1b", 0, 0, 0.5], ["In", "1d", 0.5, 0.5, 0.5]], "relaxed_in": "r²SCAN", "starting_structure": "a calculated one from the Alexandria database"}, "values": {"sites": {"Nb1": {"Vzz_1e21_V_per_m2": -0.47, "asymmetry": 0.0, "isotope": "93Nb", "quadrupole_coupling_size_MHz": 3.65, "highest_NQR_line_MHz": 0.609}, "Nb2": {"Vzz_1e21_V_per_m2": 9.52, "asymmetry": 0.0, "isotope": "93Nb", "quadrupole_coupling_size_MHz": 73.7, "highest_NQR_line_MHz": 12.3}, "Nb3": {"Vzz_1e21_V_per_m2": 11.5, "asymmetry": 0.07, "isotope": "93Nb", "quadrupole_coupling_size_MHz": 89.3, "highest_NQR_line_MHz": 14.9}, "Nb4": {"Vzz_1e21_V_per_m2": null}, "Nb5": {"Vzz_1e21_V_per_m2": 3.6, "asymmetry": 0.55, "isotope": "93Nb", "quadrupole_coupling_size_MHz": 27.9, "highest_NQR_line_MHz": 4.53}, "Mo": {"Vzz_1e21_V_per_m2": 0.95, "asymmetry": 0.0, "isotope": "95Mo", "quadrupole_coupling_size_MHz": 0.505, "highest_NQR_line_MHz": 0.152}, "In": {"Vzz_1e21_V_per_m2": -0.12, "asymmetry": 0.0, "Vzz_axis": "along c", "isotope": "115In", "quadrupole_coupling_size_MHz": 2.31, "highest_NQR_line_MHz": 0.384}}}, "ground_state": {"method": "r²SCAN", "program": "dft", "energy_above_hull_meV_per_atom": 20, "magnetic_order": "none"}, "notes_on_the_results": {"notes": ["In 10²¹ V/m², Vzz comes out as −0.2 (asymmetry 0.63) at Nb4. That isn't given as a value, since it changes much with the k-points.", "At In, a coarser mesh of k-points changes the gradient by 22%.", "By Löwdin's projections, In's p orbital along the axis of Vzz holds 0.86 electrons, and the two across it 0.85 each on average. These counts move charge from anions to cations, so they compare only between sites with like neighbours, and to about 0.03 electron. In our tests an imbalance of under 0.2 electron followed the gradient poorly.", "At Nb1, Nb2, Nb3, Nb5 and Mo, a coarser mesh of k-points may change the gradient by up to a quarter, or by 0.04 × 10²¹ V/m² where it is small."]}, "run_times": {"this_property": ["r²SCAN single point with electric field gradients (16 atoms, 640 k-points): 12 s on 16 vCPUs (AMD EPYC).", "r²SCAN single point with electric field gradients (16 atoms, 320 k-points): 61 s on 4 vCPUs (Intel Xeon).", "r²SCAN single point (16 atoms, 686 k-points): 15 s on 16 vCPUs (AMD EPYC).", "Together these used 11 vCPU-minutes."]}}